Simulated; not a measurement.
{"formula": "TlCuPaSe4", "space_group": "P2_1/m", "property": "relaxed structure and formation energy", "method": {"name": "r²SCAN+rVV10", "program": "dft", "known_error": "On compounds of Pa to Cm in our tests, with or without rVV10, it missed over 50 measured formation enthalpies by 0.07 to 0.08 eV per atom and 147 volumes by 2.2% on average. Its competing phases and elements may have used any of our builds. Put on one zero, their energies agreed within 0.13 meV per atom in nine of ten, but about one magnetic run in fifty ended in another state."}, "notes": ["The values with spin–orbit coupling rest on a further run, with no atom moved. All the others leave it out. With Pa to Cm we haven't tested the coupling's effect on the formation energy against measurement, and it can differ much between functionals and between programs.", "The hull is built from a list of measured and predicted phases of these elements, in the same method. Most of those were relaxed by a learned potential and then loosely by DFT, which in a few left the potential's cell as it was.", "In our tests the cohesive energies of 22 transition metals missed by 0.4 eV per atom on average, and a compound carries its elements' errors in proportion.", "In our tests the cohesive energies of Th to Cm missed by up to 1 eV per atom.", "Without spin–orbit coupling, which lowers free atoms of Tl, Pb, Bi and Po, the cohesive energy is too high.", "The states at the Fermi level are averaged over about 0.1 eV.", "A label such as Se1 counts that element's sites, in the structure's order.", "The formation energy is relative to hcp Tl, fcc Cu, tetragonal Pa and trigonal Se.", "Our list of phases has no other structure of this formula, so none was compared.", "Few compounds of Pa have been made, so a missing competing phase is likelier than usual.", "Protactinium has no stable isotope, so this crystal is radioactive."], "values": {"formation_energy_eV_per_atom": -0.956, "energy_above_hull_meV_per_atom": 0, "cohesive_energy_eV_per_atom": 4.41, "band_gap_eV": 0.0, "states_at_fermi_level_per_eV_per_atom": 0.13, "unenhanced_sommerfeld_coefficient_mJ_per_K2_per_mol_of_atoms": 0.3, "density_g_per_cm3": 7.83, "volume_Å3_per_atom": 24.7, "magnetic_order": "none", "formation_energy_with_spin_orbit_eV_per_atom": -0.944, "band_gap_with_spin_orbit_eV": 0.0, "states_at_fermi_level_with_spin_orbit_per_eV_per_atom": 0.13, "dimensions_of_bonding": 3, "is_polar": false, "nearest_neighbours_Å": {"Cu–Se": 2.36, "Pa–Se": 2.73, "Tl–Se": 3.21}, "neighbours": {"Tl": "8 Se at 3.21 to 3.58 Å", "Cu": "4 Se (1 at 2.36, 1 at 2.37 and 2 at 2.39 Å) and 1 Pa at 3.11 Å [CuSe₄, with angles of 78, 105, 119 and 121°]", "Pa": "8 Se at 2.73 to 3.09 Å and 1 Cu at 3.11 Å", "Se1": "1 Cu at 2.37 Å, 3 Pa (1 at 2.84 and 2 at 3.09 Å) and 1 Tl at 3.27 Å", "Se2": "1 Cu at 2.36 Å, 1 Pa at 2.73 Å and 3 Tl (2 at 3.21 and 1 at 3.24 Å)", "Se3": "1 Cu at 2.39 Å, 1 Se at 2.77 Å, 2 Pa at 2.91 and 2.97 Å and 2 Tl at 3.38 and 3.58 Å"}, "shortest_distances_of_other_pairs_Å": {"Tl–Cu": 3.8}, "lowest_mixture_of_other_formulas": [{"formula": "PaSe3", "space_group": "P2_1/m", "share_of_atoms": 0.408, "formation_energy_eV_per_atom": -1.356, "structure_is_by_analogy": true}, {"formula": "TlCu2Se2", "space_group": "I4/mmm", "share_of_atoms": 0.306, "formation_energy_eV_per_atom": -0.312, "structure_is_from": "the Materials Project"}, {"formula": "Tl3PaSe4", "space_group": "Cmmm", "share_of_atoms": 0.163, "formation_energy_eV_per_atom": -0.936, "structure_is_from": "Alexandria"}, {"formula": "TlCuPaSe3", "space_group": "Cmcm", "share_of_atoms": 0.122, "formation_energy_eV_per_atom": -1.048, "structure_is_by_analogy": true}], "energy_above_that_mixture_meV_per_atom": -26}, "structure": {"cell": {"a": 6.917, "b": 5.788, "c": 9.124, "beta": 108.82}, "sites": [["Tl", "2e", 0.2527, 0.25, 0.4477], ["Cu", "2e", 0.7555, 0.25, 0.8239], ["Pa", "2e", 0.2312, 0.25, 0.9395], ["Se", "2e", 0.9335, 0.25, 0.0936], ["Se", "2e", 0.946, 0.25, 0.651], ["Se", "4f", 0.4772, 0.511, 0.7921]], "relaxed_in": "r²SCAN+rVV10", "before_relaxation": {"source": "a calculated one from the Alexandria database", "space_group": "P2_1/m", "cell": {"a": 7.047, "b": 5.765, "c": 9.441, "beta": 107.69}, "sites": [["Tl", "2e", 0.2388, 0.25, 0.449], ["Cu", "2e", 0.7626, 0.25, 0.8297], ["Pa", "2e", 0.2319, 0.25, 0.9436], ["Se", "2e", 0.931, 0.25, 0.0911], ["Se", "2e", 0.9586, 0.25, 0.6634], ["Se", "4f", 0.4812, 0.509, 0.7986]]}}, "notes_on_the_results": {"notes": ["DFT reaches this structure both by itself and after a learned potential has taken the relaxation's first steps. No distortion of lower symmetry was looked for, except any that an order of spins or orbitals brings, so the crystal may be unstable against one.", "Through its 8 Se, Tl shares faces with 2 Pa, edges with 4 Tl, 3 Cu and 2 Pa, and corners with 2 Tl, 2 Cu and 4 Pa. Through its 4 Se, Cu shares edges with 3 Tl and 4 Pa, and corners with 2 Tl. Through its 8 Se, Pa shares faces with 2 Tl, edges with 2 Tl, 4 Cu and 4 Pa, and corners with 4 Tl and 2 Pa.", "No lower state came from starting with parallel spins. The first, coarse run had moments, which died in the relaxation.", "Its electrons could fill whole bands, but these overlap the next by at least 1.31 eV."]}, "run_times": {"relaxation_and_ground_state": ["The learned potential PET-MAD, first guess at the structure, which DFT may not use (14 atoms): 15 s on 4 vCPUs (AMD EPYC).", "r²SCAN+rVV10 single point, 2 runs (14 atoms, 24 k-points, spin-polarised): 35 to 37 s each on 4 vCPUs (Intel Xeon).", "r²SCAN+rVV10 single point, 3 runs (14 atoms, 100 k-points, light settings): from 15 s to 23 s (spin-polarised) on 16 vCPUs (Intel Xeon), summing to 59 s.", "r²SCAN+rVV10 relaxation, 5 runs (14 atoms): from 25 s (40 k-points, spin-polarised, 6 steps) to 2.4 min (120 k-points, spin-polarised, 9 steps) on 16 vCPUs (Intel Xeon), summing to 5.5 min.", "r²SCAN+rVV10 single point with band energies (14 atoms, 144 k-points, bands at 176 k-points): 66 s on 16 vCPUs (Intel Xeon).", "r²SCAN+rVV10 single point with density of states (14 atoms, 75 k-points, 600-point k-mesh for the density of states): 30 s on 16 vCPUs (Intel Xeon).", "r²SCAN+rVV10+SOC single point with density of states (14 atoms, 75 k-points, 600-point k-mesh for the density of states): 1.7 min on 16 vCPUs (Intel Xeon).", "Together these used 2.7 vCPU-hours."]}}